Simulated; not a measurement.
{"formula": "Sr2CePuN4", "space_group": "P2/m", "property": "refractive index and optical absorption", "method": {"name": "r²SCAN by independent particles, moved to HSE06's gap, without excitons, local fields, phonons or spin–orbit coupling", "program": "dft", "known_error": "We have no test on magnets, and in our tests on 54 other crystals with direct gaps over 1.2 eV, it missed the refractive index measured below the gap by 3% on average."}, "notes": ["Spin–orbit coupling, which is left out, splits a partly filled f shell, and may change the gap and this spectrum markedly.", "The onsets share the error of HSE06's gap. We have no test on such magnets, and in our tests on four magnetic dioxides of actinides HSE06 missed the measured gap by 0.3 eV on average.", "The remaining notes are on the crystal's structure and ground state.", "A partly filled 5f shell has several states in r²SCAN, and a calculation can end in one that is up to 0.1 eV per atom above the lowest, with another gap and another ranking of the magnetic orders.", "r²SCAN puts the filled 5f levels of plutonium too high and the empty ones too low, so the real gap may be much wider than r²SCAN's.", "r²SCAN can choose the wrong magnetic order, or give one to a crystal that really has none."], "caution": "Some of these results are doubtful; see the notes after them.", "values": {"refractive_index_at_long_wavelengths": 2.9, "electronic_permittivity": 8.41, "refractive_index_at_589_nm": 3.37, "refractive_index_at_589_nm_by_polarisation": {"along c": 2.82, "perpendicular to the bc plane": 3.19, "along b": 4.04}, "birefringence_at_long_wavelengths": 0.464, "birefringence_at_589_nm": 1.219, "abbe_number": null, "onset_of_direct_absorption_at_1_per_μm_eV": 1.4, "onset_above_band_gap_eV": 0.05, "onset_of_direct_absorption_at_10_per_μm_eV": 1.78, "direct_absorption_at_589_nm_per_μm": 22, "efficiency_of_an_ideal_solar_cell_0.5_μm_thick_by_direct_absorption_percent": 31.6}, "structure": {"cell": {"a": 6.262, "b": 3.596, "c": 6.35, "beta": 109.59}, "sites": [["Sr", "1a", 0, 0, 0], ["Sr", "1e", 0.5, 0.5, 0], ["Ce", "1f", 0, 0.5, 0.5], ["Pu", "1g", 0.5, 0, 0.5], ["N", "2m", 0.2359, 0, 0.708], ["N", "2n", 0.2739, 0.5, 0.296]], "relaxed_in": "r²SCAN", "starting_structure": "a calculated one from the Alexandria database"}, "ground_state": {"method": "r²SCAN", "program": "dft", "energy_above_hull_meV_per_atom": 8, "magnetic_order": "antiferromagnetic"}, "notes_on_the_results": {"notes": ["Every transition is moved up by 0.68 eV, which makes the least direct gap 1.35 eV, as in HSE06. That is also its band gap.", "The transition across r²SCAN's least direct gap is forbidden or nearly so: its Kane energy 2|p|²/m is under 0.01 eV. No transition at that point up to 3.0 eV higher has a mean Kane energy of 1 eV.", "Some polarisation reaches 1 per μm at 1.37 eV, and at 1.76 eV all of them do, a spread of 0.39 eV. The first polarisation lies at 5° from a and the last perpendicular to the ab plane, 87° apart.", "Up to 8 eV, the mean ε₂, smoothed by 0.1 eV, has peaks of 6.9 at 2.3 eV and 6.9 at 4.6 eV.", "Light of 589 nm lies above the direct gap, so the index there is the real part of a complex one, which we haven't tested and which can change fast with the wavelength. The mean index doesn't rise from 656 nm to 486, where it is 3.42 and 2.70, so it has no Abbe number.", "Sunlight (AM1.5G) offers 34.7 mA/cm² above the band gap of 1.35 eV, of which a film 500 nm thick on a mirror, with no reflection at its front, absorbs 32.6. With only the radiative loss of a perfect absorber with that gap, a film's efficiency would be 31.6%. That is as uncertain as the absorption near the edge.", "The shift exceeds the gap that it corrects, so the strength of the absorption near the edge is uncertain. Where that absorption is strong, the index is uncertain too, even at long wavelengths. In a magnet one shift for all transitions is crude, and those within an ion's own shell, which colour many such crystals, are missing. With Pu, spin–orbit coupling could lower the edge by anything from almost nothing to about 1.2 eV, and no value from this spectrum is corrected for that. If p, d or f levels of Pu form a band edge, spin–orbit coupling mixes them, which can brighten a weak or forbidden transition, though not one that parity forbids, and can shrink the spread between polarisations. r²SCAN misplaces the f levels of Ce and Pu, so the transitions from or to them are unreliable.", "The remaining notes are on the crystal's structure and ground state.", "The ground state's moments on plutonium are the spins alone, without the orbital moments that spin–orbit coupling brings. The real moments on plutonium, and their order, may be quite different, or they may vanish."]}, "run_times": {"this_property": ["HSE06 single point with band energies, 2 runs (16 atoms, 30 k-points, bands at 7 k-points, spin-polarised): 9.1 to 11 min each on 16 vCPUs (Intel Xeon).", "PBEsol+U single point, 2 runs (16 atoms, 8 k-points, spin-polarised): 23 to 30 s each on 4 vCPUs (Intel Xeon).", "PBEsol+U search for the lowest filling of the orbitals (16 atoms, 8 k-points, spin-polarised, light settings): 97 s on 4 vCPUs (Intel Xeon).", "r²SCAN single point with independent-particle optics, 2 runs (16 atoms, 144 k-points, spin-polarised): 64 s (1 k-point for the optics, 90 empty bands) and 15 min (123 empty bands, k·p interpolation between the k-points) on 16 vCPUs (Intel Xeon).", "Together these used 9.7 vCPU-hours."]}}